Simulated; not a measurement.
{"formula": "YbMgGe", "space_group": "Pnma", "property": "electric field gradients and quadrupole couplings", "method": {"name": "r²SCAN", "program": "dft", "known_error": "In our tests on 74 crystals, 83 quadrupole couplings of various elements lay typically 10% from the measured ones, and within 25% four times in five, though small ones can be far off."}, "notes": ["The gradients are for atoms at rest. Vzz is the tensor's principal value of largest size. A coupling is the size of eQVzz/h, for the isotope's tabulated quadrupole moment Q (Stone, IAEA, INDC(NDS)-0833, 2021).", "Spin–orbit coupling is left out, which can move the gradients at and beside Yb. In our tests it moved some heavy elements' by next to nothing, and Bi's in Bi₂Se₃ by over half.", "The remaining notes are on the crystal's structure and ground state.", "A real form can lie above another if it is made at high pressure or temperature. DFT can also misrank two forms, as r²SCAN puts rutile above anatase, and hcp Co above bcc.", "r²SCAN binds trivalent Yb too weakly, by about 0.6 eV for each Yb atom beyond its usual error, and divalent YbCl₂ by 0.4, in our tests against measurement. It also puts Yb's filled 4f levels too high, which narrows the gap of a compound of divalent Yb or closes it."], "caution": "Some of these results are doubtful; see the notes after them.", "structure": {"cell": {"a": 7.299, "b": 4.358, "c": 8.41}, "sites": [["Yb", "4c", 0.0239, 0.25, 0.1799], ["Mg", "4c", 0.1435, 0.25, 0.5615], ["Ge", "4c", 0.2619, 0.25, 0.8827]], "relaxed_in": "r²SCAN", "starting_structure": "a calculated one from the Materials Project"}, "values": {"sites": {"Yb": {"Vzz_1e21_V_per_m2": null}, "Mg": {"Vzz_1e21_V_per_m2": 0.53, "asymmetry": 0.45, "Vzz_axis": "at 85° to its shortest bond (to Ge)", "isotope": "25Mg", "quadrupole_coupling_size_MHz": 2.53, "highest_NQR_line_MHz": 0.733}, "Ge": {"Vzz_1e21_V_per_m2": 6.51, "asymmetry": 0.17, "isotope": "73Ge", "quadrupole_coupling_size_MHz": 30.8, "highest_NQR_line_MHz": 5.13}}}, "ground_state": {"method": "r²SCAN", "program": "dft", "energy_above_hull_meV_per_atom": 10, "magnetic_order": "none"}, "notes_on_the_results": {"notes": ["In 10²¹ V/m², Vzz comes out as +5.29 (asymmetry 0.47) at Yb. That isn't given as a value, since the f shell may be partly filled, and this calculation can't be relied on for which of its orbitals are filled.", "At Ge, a coarser mesh of k-points may change the gradient by up to a quarter, or by 0.04 × 10²¹ V/m² where it is small.", "The remaining notes are on the crystal's structure and ground state.", "The crystal lies 10 meV per atom above another structure of this formula, one built by analogy in space group P-62m.", "Spin–orbit coupling takes the ground state's density of states at the Fermi level from 0.69 to 4.79 per eV per atom. So large a change may come from a sharp peak, and is then unreliable."]}, "run_times": {"this_property": ["r²SCAN single point with electric field gradients (12 atoms, 720 k-points): 28 s on 16 vCPUs (AMD EPYC).", "r²SCAN single point with electric field gradients (12 atoms, 320 k-points): 58 s on 4 vCPUs (AMD EPYC).", "Together these used 11 vCPU-minutes."]}}